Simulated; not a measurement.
{"film": "amorphous Al₂O₃", "gas": "NH₃", "bond": "Al–O", "reaction": "Al–O + NH₃ → Al–NH₂ + H–O", "method": "Plane-wave PAW DFT in VASP 6.6.1, at Γ, in fixed periodic cells with one molecule and no spin. The learned potential PET-MAD, with D3(BJ), proposed paths from each bond's roomiest sides, chose the bonds that DFT repeats, and chose the optimiser's steps. r²SCAN+rVV10 converged every minimum and saddle on its own forces at 400 eV, and relaxed down both sides of each saddle. Vibrations, and the energies that an outcome or a doubt quotes, are also at those settings. The other energies are single points at those structures, at 600 eV and with harder PAW datasets for most non-metals, in r²SCAN+rVV10, r²SCAN, rev-vdW-DF2 and PBE0-D3(BJ), of which the last three may prefer other structures. The top and the products were also tried as a triplet and with opposed spins, in r²SCAN+rVV10.", "cells": "The film is modelled by 6 periodic cells, with no surface, which were chosen from 8 for a low energy and a wide gap. First the learned potential PET-MAD-S 1.6 quenched them from the melt at a median of about 60 K/ps, with springs to keep hot anions from pairing. r²SCAN, in an earlier build of our DFT code, then aged each by keeping whichever of over 100 local disturbances lowered it, and r²SCAN+rVV10 relaxed it to zero stress. This record uses 3 of them, with their atoms relaxed again in VASP.", "atoms_in_a_cell": {"Al": 44, "O": 66}, "check_against_measurements": "These reactions missed our check against the literature, which is thin, and covers only H₂O and H₂ at Si–O, Ge–O, Si–Si and Si–N. With zero-point energies, r²SCAN+rVV10's lowest energies of reaction were 0.5 to 1.6 eV under four measured enthalpies, in silica, a sodium silicate and amorphous silicon, with one sign right. That mean error of 1.1 eV, or 530% of their size, misses both our first mark of 35% and the looser 0.3 eV that replaced it. Looking afterwards, we found each measured value between our lowest and typical ones, so these quickly made cells' most strained bonds are probably weaker than those that such measurements see. Only two of three measured orders were right, as H₂ came out harder to free from silicon than from its nitride. Two barriers met their mark of 25% on average, which says little: H₂'s release from silicon was 36% too high, and SiO₂'s typical barrier for H₂O matched a value that a model only extrapolates from the growth of cracks.", "known_errors": "In 14 such reactions of small molecules, all four functionals put the top too low against CCSD(T), by 0.16 to 0.23 eV on average (12 to 18%). So their agreement doesn't bound the error, and a rate may be 10³ to 10⁴ times too high at 25 °C, though tunnelling would raise the true one. Their energies of reaction were 0.03 to 0.05 eV off (4 to 8%). At 26 bonds in films, none of them a sulphide or selenide, our second DFT code agreed in r²SCAN+rVV10 to about 0.01 eV (1 to 2%). So did a 2×2×2 mesh, but for In₂O₃ and silicon's Si–Si, where it was 0.05 to 0.08 eV higher (3 to 13%). The search can miss the molecule's lowest pose near a bond, which leaves a barrier too low. The rest is by the learned potential. In a cell twice as wide, tops moved by 0.05 eV on average (3%) and products by 0.08 eV (13%), mostly down. The choice of random bonds leaves a typical value unsure by about 0.2 eV (11% of a top, and 27% of an energy of reaction), and a lowest value depends on these cells' few most strained bonds. The search is less sure in a film with a metal. In three of six such cases, twice the effort found a top or products 0.3 to 0.4 eV lower (about half the lowest values' mean size). It moved medians by up to 0.4 eV (45% of their mean size) for H₂O, and by up to 1.9 eV (160%) for HBr in Al₂O₃, so a large molecule's typical values in a dense film mean little.", "definitions": "The molecule H–Y splits across one of the film's bonds M–X, to give M–Y and X–H. Here M is Al, X is O, and Y is the molecule's N. At a metal, Y usually ends among several cations, of which M is only one and needn't be the nearest, so a film's different bonds can give much the same products. Energies over the free gas include the strain of making room in a cell of fixed volume, which a surface would spare, and which can outweigh the bonds' own energies in a dense film or for a large molecule. The molecule reacts alone, inside the film. A second molecule, a surface, a charge or a radical can lower the barrier greatly. Other reactions, as where H goes to an atom that isn't bonded to M, weren't searched, and may be easier or end lower. These products too may lie lower once they have moved further apart. The top is the path's highest saddle, and the barrier counts from the lowest minimum found before it, which is usually the intact molecule near the bond or bound to M. Its way through the film to that minimum isn't included, and may be the slower step. The potential also proposed other forms of the molecule and of the products near the path's two ends, and the ways between those and the path weren't followed. The energy of reaction is that of the products' lowest form found. Where the film relaxed lower once the gas was taken away, energies count from that. Rates are for one bond, by harmonic transition-state theory, with no tunnelling or back reaction. Only the molecule, M, X and X's own H vibrate, none more softly than 60 cm⁻¹. A prefactor goes with the barrier as given, and so holds the zero-point term. The rate at 1 bar is the rate once there times the chance that a molecule is there, in equilibrium with an ideal gas, and free energies have each gas at 1 bar. The film needn't last at these temperatures.", "search": "The cells have 610 such bonds. The potential searched 24 at random, and 24 more whose tops or products were their cell's lowest in a quicker look at the rest. At the random ones it found a saddle at 17, products that didn't last at 4, no path at 2 and the molecule falling apart once it was put there at 1. Those counts aren't DFT's.", "summary_eV": {"the lowest top over the free gas": {"r²SCAN+rVV10": 0.34, "r²SCAN": 0.68, "rev-vdW-DF2": 0.46, "PBE0-D3(BJ)": 0.27, "note": "Of the 6 bonds studied, the molecule splits at another bond first at 1. With the gas taken from the path's start, the film relaxes to a form 0.32 eV over its first, so energies over the bare film may be too high by as much, and the barrier off by as much."}, "the barrier at the bond with the lowest top": {"r²SCAN+rVV10": 0.8, "r²SCAN": 0.82, "rev-vdW-DF2": 0.75, "PBE0-D3(BJ)": 0.82, "note": "Of the 6 bonds studied, the molecule splits at another bond first at 1. With the gas taken from the path's start, the film relaxes to a form 0.32 eV over its first, so energies over the bare film may be too high by as much, and the barrier off by as much."}, "the lowest energy of reaction": {"r²SCAN+rVV10": -0.24, "r²SCAN": 0.03, "rev-vdW-DF2": 0.27, "PBE0-D3(BJ)": -0.45, "note": "M and X stay bonded."}, "a typical top over the free gas": {"r²SCAN+rVV10": 2.41, "r²SCAN": 2.72, "rev-vdW-DF2": 2.67, "PBE0-D3(BJ)": 2.26, "note": "It's over 3 bonds. M and X stay bonded at 3 of them. A doubt at one of them: The path's own end is only 0.03 eV under its top, so the way on to the products' lowest form may pass higher."}, "a typical barrier": {"note": "None is given at a metal, where it would mostly measure dragging a bound molecule from another cation to a crowded bond."}, "a typical energy of reaction": {"r²SCAN+rVV10": 1.98, "r²SCAN": 2.29, "rev-vdW-DF2": 2.28, "PBE0-D3(BJ)": 1.81, "note": "It's over 3 bonds. M and X stay bonded at 3 of them."}}, "methods_agree_on": {"the sign of the lowest energy of reaction": false, "the sign of a typical energy of reaction": true, "the order of the bonds' tops": false, "the order of their energies of reaction": false}, "bonds": [{"cell": 1, "atoms_M_and_X": [42, 63], "chosen_for": "being typical", "outcome": "The path has one saddle. The barrier counts from another minimum of the molecule's, which lies 0.16 eV under the path's start. The molecule rests on another atom than M, and the barrier includes its move from there, where it may split more easily. With the rest of the film held, the reacting atoms have no unstable vibration at the top, so their softest stands in for it, and any rate is rougher. The products' lowest form is 0.07 eV under the path's own end. M and X stay bonded in the products.", "over_the_free_gas_and_the_bare_film_eV": {"before the top": {"r²SCAN+rVV10": 0.7, "r²SCAN": 1.0, "rev-vdW-DF2": 0.98, "PBE0-D3(BJ)": 0.58}, "top": {"r²SCAN+rVV10": 2.34, "r²SCAN": 2.65, "rev-vdW-DF2": 2.64, "PBE0-D3(BJ)": 2.21}, "products": {"r²SCAN+rVV10": 2.22, "r²SCAN": 2.51, "rev-vdW-DF2": 2.68, "PBE0-D3(BJ)": 2.0}}, "barrier_eV": {"r²SCAN+rVV10": 1.64, "r²SCAN": 1.65, "rev-vdW-DF2": 1.66, "PBE0-D3(BJ)": 1.62}, "r²SCAN+rVV10": {"zero-point_energies_to_add_eV": {"before the top": 0.19, "top": 0.11, "products": 0.14}, "bare_film": {"M's_neighbours_Å": "O 1.81, O 1.82, O 1.85, O 1.88, O 1.91", "X's_neighbours_Å": "Al 1.78, Al 1.90, Al 1.91, Al 2.30", "angles_at_X_from_M_degrees": [91, 92, 156], "distances_Å": {"M–X": 1.91}, "Bader_charges": {"M": 2.5, "X": -1.68}, "gap_at_Γ_eV": {"r²SCAN+rVV10": 4.46, "PBE0-D3(BJ)": 6.4}}, "before the top": {"distances_Å": {"M–X": 1.89, "M–Y": 3.07, "Y–H": 1.02, "X–H": 4.9}, "Bader_charges": {"M": 2.5, "X": -1.68, "Y": -1.32, "H": 0.46}, "Y's_neighbours_Å": "H 1.01, H 1.02, H 1.02, Al 1.90", "other_bonds_changed": {"made": {"Al–N(Y)": 1}, "parted": {"Al–O": 1}}, "gap_at_Γ_eV": {"r²SCAN+rVV10": 4.52, "PBE0-D3(BJ)": 6.44}}, "top": {"distances_Å": {"M–X": 2.3, "M–Y": 1.92, "Y–H": 1.63, "X–H": 1.03}, "Bader_charges": {"M": 2.5, "X": -1.56, "Y": -1.55, "H": 0.6}, "other_bonds_changed": {"made": {"Al–N(Y)": 1}, "parted": {"Al–O": 1}}, "gap_at_Γ_eV": {"r²SCAN+rVV10": 4.25, "PBE0-D3(BJ)": 6.07}}, "products": {"distances_Å": {"M–X": 2.35, "M–Y": 1.95, "Y–H": 1.96, "X–H": 0.98}, "Bader_charges": {"M": 2.5, "X": -1.54, "Y": -1.58, "H": 0.62}, "Y's_neighbours_Å": "H 1.02, H 1.02, Al 1.95, Al 2.10", "other_bonds_changed": {"made": {"Al–N(Y)": 1, "Al–O": 1}, "parted": {"Al–O": 2}}, "gap_at_Γ_eV": {"r²SCAN+rVV10": 4.34, "PBE0-D3(BJ)": 6.23}}, "atoms_about_M_at_the_top_Å": "Al(M) 0.00 0.00 0.00; O -1.20 0.17 1.32; O -1.26 -1.03 -0.86; O 1.53 1.04 0.31; O 1.06 -1.50 0.42; N(Y) -0.47 1.49 -1.12; H(H) 0.47 0.39 -1.86; O(X) 0.96 -0.50 -2.03; H 0.27 2.15 -1.33; H -0.98 1.34 -1.98; Al -2.38 -1.03 0.54; Al 2.33 -1.47 -0.99; Al -0.96 -1.71 -2.53; Al 2.86 1.50 -0.91; O 3.52 -0.20 -0.62; O 0.35 -2.94 -2.13; O -1.79 -0.03 -3.19; Al -1.95 3.31 -0.98; Al 1.95 -0.16 -3.48; O -2.94 2.11 -1.91; O 2.73 1.38 -2.78; O -0.39 4.04 -1.31; O 0.72 1.00 -4.26; O 3.13 -1.39 -2.84", "rates": {"25 °C": {"log10_prefactor_per_s": 13.4, "log10_rate_once_there_per_s": -14.4, "log10_rate_at_1_bar_per_s": -36.8, "its_range_over_the_methods": [-41.9, -34.5], "free_energy_of_reaction_eV": 2.83}, "400 °C": {"log10_prefactor_per_s": 12.7, "log10_rate_once_there_per_s": 0.4, "log10_rate_at_1_bar_per_s": -14.1, "its_range_over_the_methods": [-16.4, -13.1], "free_energy_of_reaction_eV": 3.48}, "900 °C": {"log10_prefactor_per_s": 12.5, "log10_rate_once_there_per_s": 5.4, "log10_rate_at_1_bar_per_s": -6.2, "its_range_over_the_methods": [-7.5, -5.6], "free_energy_of_reaction_eV": 4.31}}}, "doubts": ["Some of these results are doubtful; see the notes after them."], "notes_on_the_results": {"doubts": ["Before the top, the reacting atoms have an imaginary vibration, of 140 cm⁻¹, so a lower structure may lie near."]}}, {"cell": 3, "atoms_M_and_X": [8, 52], "chosen_for": "a low top", "outcome": "The path has one saddle.", "over_the_free_gas_and_the_bare_film_eV": {"before the top": {"r²SCAN+rVV10": -0.46, "r²SCAN": -0.13, "rev-vdW-DF2": -0.29, "PBE0-D3(BJ)": -0.55}, "top": {"r²SCAN+rVV10": 0.34, "r²SCAN": 0.68, "rev-vdW-DF2": 0.46, "PBE0-D3(BJ)": 0.27}, "products": {"r²SCAN+rVV10": 0.07, "r²SCAN": 0.41, "rev-vdW-DF2": 0.24, "PBE0-D3(BJ)": -0.02}}, "barrier_eV": {"r²SCAN+rVV10": 0.8, "r²SCAN": 0.82, "rev-vdW-DF2": 0.75, "PBE0-D3(BJ)": 0.82}, "r²SCAN+rVV10": {"zero-point_energies_to_add_eV": {"before the top": 0.18, "top": 0.08, "products": 0.14}, "top's_imaginary_wavenumber_with_the_rest_of_the_film_held_per_cm": 147, "bare_film": {"M's_neighbours_Å": "O 1.76, O 1.83, O 1.85, O 1.86, O 2.05", "X's_neighbours_Å": "Al 1.83, Al 1.84, Al 1.91", "angles_at_X_from_M_degrees": [118, 148], "distances_Å": {"M–X": 1.83}, "Bader_charges": {"M": 2.51, "X": -1.66}, "gap_at_Γ_eV": {"r²SCAN+rVV10": 4.31, "PBE0-D3(BJ)": 6.23}}, "before the top": {"distances_Å": {"M–X": 3.07, "M–Y": 1.93, "Y–H": 1.02, "X–H": 2.13}, "Bader_charges": {"M": 2.51, "X": -1.65, "Y": -1.4, "H": 0.5}, "Y's_neighbours_Å": "H 1.02, H 1.02, H 1.02, Al 1.93", "other_bonds_changed": {"made": {"Al–O": 3, "Al–O(X)": 1, "Al(M)–O": 1}, "parted": {"Al–O": 1}}, "gap_at_Γ_eV": {"r²SCAN+rVV10": 4.45, "PBE0-D3(BJ)": 6.35}}, "top": {"distances_Å": {"M–X": 3.13, "M–Y": 1.84, "Y–H": 1.7, "X–H": 1.01}, "Bader_charges": {"M": 2.51, "X": -1.56, "Y": -1.58, "H": 0.63}, "other_bonds_changed": {"made": {"Al–O": 4, "Al–O(X)": 1, "Al(M)–O": 1}, "parted": {"Al–O": 1}}, "gap_at_Γ_eV": {"r²SCAN+rVV10": 3.35, "PBE0-D3(BJ)": 5.08}}, "products": {"distances_Å": {"M–X": 2.82, "M–Y": 1.9, "Y–H": 2.5, "X–H": 0.97}, "Bader_charges": {"M": 2.48, "X": -1.49, "Y": -1.67, "H": 0.61}, "Y's_neighbours_Å": "H 1.02, H 1.03, Al 1.90, Al 2.19", "other_bonds_changed": {"made": {"Al–O": 4, "Al–O(X)": 1, "Al–N(Y)": 1}, "parted": {"Al(M)–O": 1, "Al–O(X)": 1, "Al–O": 1}}, "gap_at_Γ_eV": {"r²SCAN+rVV10": 4.37, "PBE0-D3(BJ)": 6.19}}, "atoms_about_M_at_the_top_Å": "Al(M) 0.00 0.00 0.00; O -0.77 0.04 -1.67; N(Y) 1.16 -1.37 -0.42; O 0.33 -0.35 1.82; O 1.29 1.31 -0.42; O -1.90 -0.38 0.62; O -0.89 1.87 0.07; H(H) -0.10 -2.32 0.24; H 1.39 -1.45 -1.40; H 1.54 -2.21 -0.01; Al -1.33 -0.58 2.37; Al -1.43 1.70 -1.71; Al 0.69 2.76 0.62; Al 2.67 1.17 0.60; O(X) -0.80 -2.99 0.50; O -0.42 -2.70 -2.39; Al -1.63 -3.43 -1.28; O 2.98 -2.36 1.57; O -2.69 -1.89 2.51; O -3.10 -2.98 -0.15; O 3.85 -1.40 -1.47; O 1.52 -4.19 0.13; Al -2.49 -3.41 1.54; Al -0.10 -4.88 0.71; O -1.17 -5.02 -0.82; O -1.54 -4.88 1.83", "rates": {"25 °C": {"log10_prefactor_per_s": 14.5, "log10_rate_once_there_per_s": 0.9, "log10_rate_at_1_bar_per_s": -2.2, "its_range_over_the_methods": [-8.0, -1.0], "free_energy_of_reaction_eV": 0.68}, "400 °C": {"log10_prefactor_per_s": 13.7, "log10_rate_once_there_per_s": 7.7, "log10_rate_at_1_bar_per_s": 1.5, "its_range_over_the_methods": [-1.1, 2.0], "free_energy_of_reaction_eV": 1.33}, "900 °C": {"log10_prefactor_per_s": 13.5, "log10_rate_once_there_per_s": 10.1, "log10_rate_at_1_bar_per_s": 2.9, "its_range_over_the_methods": [1.4, 3.2], "free_energy_of_reaction_eV": 2.15}}}, "doubts": ["Some of these results are doubtful; see the notes after them."], "notes_on_the_results": {"doubts": ["With the gas taken from the path's start, the film relaxes to a form 0.32 eV over its first, so energies over the bare film may be too high by as much, and the barrier off by as much."]}}, {"cell": 3, "atoms_M_and_X": [9, 66], "chosen_for": "being typical", "outcome": "The path has one saddle. The barrier counts from another minimum of the molecule's, which lies 1.93 eV under the path's start. That minimum was found close by in another search, which may not be among these runs. The molecule rests on another atom than M, and the barrier includes its move from there, where it may split more easily. With the rest of the film held, the reacting atoms have no unstable vibration at the top, so their softest stands in for it, and any rate is rougher. The products' lowest form is 0.41 eV under the path's own end. M and X stay bonded in the products.", "over_the_free_gas_and_the_bare_film_eV": {"before the top": {"r²SCAN+rVV10": -0.46, "r²SCAN": -0.13, "rev-vdW-DF2": -0.29, "PBE0-D3(BJ)": -0.55}, "top": {"r²SCAN+rVV10": 2.41, "r²SCAN": 2.73, "rev-vdW-DF2": 2.57, "PBE0-D3(BJ)": 2.26}, "products": {"r²SCAN+rVV10": 2.01, "r²SCAN": 2.34, "rev-vdW-DF2": 2.04, "PBE0-D3(BJ)": 1.91}}, "barrier_eV": {"r²SCAN+rVV10": 2.87, "r²SCAN": 2.86, "rev-vdW-DF2": 2.86, "PBE0-D3(BJ)": 2.8}, "r²SCAN+rVV10": {"zero-point_energies_to_add_eV": {"before the top": 0.18, "top": 0.13, "products": 0.11}, "bare_film": {"M's_neighbours_Å": "O 1.74, O 1.76, O 1.77, O 1.77", "X's_neighbours_Å": "Al 1.77, Al 1.81, Al 1.85", "angles_at_X_from_M_degrees": [115, 118], "distances_Å": {"M–X": 1.77}, "Bader_charges": {"M": 2.49, "X": -1.66}, "gap_at_Γ_eV": {"r²SCAN+rVV10": 4.31, "PBE0-D3(BJ)": 6.23}}, "before the top": {"distances_Å": {"M–X": 1.8, "M–Y": 3.56, "Y–H": 1.02, "X–H": 3.3}, "Bader_charges": {"M": 2.49, "X": -1.66, "Y": -1.4, "H": 0.5}, "Y's_neighbours_Å": "H 1.02, H 1.02, H 1.02, Al 1.93", "other_bonds_changed": {"made": {"Al–O": 5, "Al–N(Y)": 1}, "parted": {"Al–O": 2}}, "gap_at_Γ_eV": {"r²SCAN+rVV10": 4.45, "PBE0-D3(BJ)": 6.35}}, "top": {"distances_Å": {"M–X": 1.87, "M–Y": 2.61, "Y–H": 1.8, "X–H": 0.99}, "Bader_charges": {"M": 2.49, "X": -1.55, "Y": -1.68, "H": 0.65}, "other_bonds_changed": {"made": {"Al–N(Y)": 2}}, "gap_at_Γ_eV": {"r²SCAN+rVV10": 3.73, "PBE0-D3(BJ)": 5.56}}, "products": {"distances_Å": {"M–X": 1.95, "M–Y": 2.07, "Y–H": 3.65, "X–H": 1.07}, "Bader_charges": {"M": 2.5, "X": -1.57, "Y": -1.7, "H": 0.64}, "Y's_neighbours_Å": "H 1.02, H 1.02, Al 2.07, Al 2.12, Al 2.33", "other_bonds_changed": {"made": {"Al–N(Y)": 2, "Al–O": 1}, "parted": {"Al–O": 1}}, "gap_at_Γ_eV": {"r²SCAN+rVV10": 4.15, "PBE0-D3(BJ)": 5.98}}, "atoms_about_M_at_the_top_Å": "Al(M) 0.00 0.00 0.00; O -0.15 0.83 -1.51; O -1.29 -1.15 0.09; O 1.55 -0.80 0.00; O(X) 0.07 1.27 1.37; H(H) -0.89 1.52 1.39; N(Y) -2.25 1.31 0.23; H -2.40 0.61 0.95; O 1.13 -0.73 2.65; Al -1.75 1.74 -1.76; Al -2.85 -1.02 -0.80; H -2.13 2.19 0.73; Al 0.59 0.85 3.10; O -0.96 3.14 -0.77; O -2.69 0.07 -2.19; Al 0.32 3.48 0.45; O 2.94 1.70 1.24; O -4.17 -0.15 -0.03; O -2.20 2.89 2.28; O 0.44 3.65 2.27; Al -4.07 1.61 -0.33; O -3.38 2.66 -1.64; Al -1.08 3.70 3.23; O -4.52 2.62 1.09", "rates": {"25 °C": {"log10_prefactor_per_s": 13.3, "log10_rate_once_there_per_s": -35.3, "log10_rate_at_1_bar_per_s": -38.4, "its_range_over_the_methods": [-43.8, -35.8], "free_energy_of_reaction_eV": 2.59}, "400 °C": {"log10_prefactor_per_s": 12.9, "log10_rate_once_there_per_s": -8.6, "log10_rate_at_1_bar_per_s": -14.9, "its_range_over_the_methods": [-17.3, -13.7], "free_energy_of_reaction_eV": 3.28}, "900 °C": {"log10_prefactor_per_s": 12.8, "log10_rate_once_there_per_s": 0.4, "log10_rate_at_1_bar_per_s": -6.7, "its_range_over_the_methods": [-8.1, -6.1], "free_energy_of_reaction_eV": 4.15}}}, "doubts": ["Some of these results are doubtful; see the notes after them."], "notes_on_the_results": {"doubts": ["The path's own end is only 0.03 eV under its top, so the way on to the products' lowest form may pass higher."]}}, {"cell": 3, "atoms_M_and_X": [22, 70], "chosen_for": "being typical", "outcome": "The path has one saddle. The molecule rests on another atom than M, and the barrier includes its move from there, where it may split more easily. M and X stay bonded in the products.", "over_the_free_gas_and_the_bare_film_eV": {"before the top": {"r²SCAN+rVV10": 1.73, "r²SCAN": 2.02, "rev-vdW-DF2": 2.07, "PBE0-D3(BJ)": 1.54}, "top": {"r²SCAN+rVV10": 2.48, "r²SCAN": 2.78, "rev-vdW-DF2": 2.81, "PBE0-D3(BJ)": 2.32}, "products": {"r²SCAN+rVV10": 1.73, "r²SCAN": 2.02, "rev-vdW-DF2": 2.12, "PBE0-D3(BJ)": 1.54}}, "barrier_eV": {"r²SCAN+rVV10": 0.75, "r²SCAN": 0.75, "rev-vdW-DF2": 0.74, "PBE0-D3(BJ)": 0.78}, "r²SCAN+rVV10": {"zero-point_energies_to_add_eV": {"before the top": 0.2, "top": 0.06, "products": 0.18}, "top's_imaginary_wavenumber_with_the_rest_of_the_film_held_per_cm": 612, "bare_film": {"M's_neighbours_Å": "O 1.82, O 1.82, O 1.84, O 1.91, O 1.97", "X's_neighbours_Å": "Al 1.75, Al 1.79, Al 1.82", "angles_at_X_from_M_degrees": [118, 132], "distances_Å": {"M–X": 1.82}, "Bader_charges": {"M": 2.51, "X": -1.66}, "gap_at_Γ_eV": {"r²SCAN+rVV10": 4.31, "PBE0-D3(BJ)": 6.23}}, "before the top": {"distances_Å": {"M–X": 1.73, "M–Y": 2.66, "Y–H": 1.05, "X–H": 2.27}, "Bader_charges": {"M": 2.48, "X": -1.63, "Y": -1.46, "H": 0.5}, "Y's_neighbours_Å": "H 1.01, H 1.01, H 1.05, Al 1.91", "other_bonds_changed": {"made": {"Al–N(Y)": 1, "Al–O": 1}, "parted": {"Al–O(X)": 1, "Al(M)–O": 1, "Al–O": 1}}, "gap_at_Γ_eV": {"r²SCAN+rVV10": 4.36, "PBE0-D3(BJ)": 6.25}}, "top": {"distances_Å": {"M–X": 1.82, "M–Y": 2.28, "Y–H": 1.33, "X–H": 1.14}, "Bader_charges": {"M": 2.49, "X": -1.55, "Y": -1.53, "H": 0.58}, "other_bonds_changed": {"made": {"Al–N(Y)": 1, "Al–O": 1}, "parted": {"Al–O(X)": 1, "Al(M)–O": 1, "Al–O": 1}}, "gap_at_Γ_eV": {"r²SCAN+rVV10": 4.08, "PBE0-D3(BJ)": 5.95}}, "products": {"distances_Å": {"M–X": 1.86, "M–Y": 1.91, "Y–H": 2.55, "X–H": 0.98}, "Bader_charges": {"M": 2.5, "X": -1.52, "Y": -1.61, "H": 0.64}, "Y's_neighbours_Å": "H 1.01, H 1.02, Al 1.90, Al 1.91", "other_bonds_changed": {"made": {"Al–N(Y)": 1, "Al–O": 1}, "parted": {"Al–O(X)": 1, "Al(M)–O": 1, "Al–O": 1}}, "gap_at_Γ_eV": {"r²SCAN+rVV10": 3.96, "PBE0-D3(BJ)": 5.83}}, "atoms_about_M_at_the_top_Å": "Al(M) 0.00 0.00 0.00; O 1.69 -0.33 -0.23; O -0.90 -0.75 -1.37; O -0.36 1.63 -0.68; O(X) -0.99 0.19 1.51; H(H) -0.79 -0.92 1.43; N(Y) -0.58 -2.06 0.78; Al -1.44 0.81 -1.93; H -1.41 -2.18 0.20; Al 2.36 -0.01 1.50; Al 1.91 -1.26 -1.81; Al -2.66 0.59 1.26; O 1.52 -1.34 2.22; O 1.26 1.14 2.54; H -0.83 -2.45 1.69; O -2.91 0.96 -0.47; O 0.87 -2.71 -1.32; Al 0.63 -3.50 0.29; Al 0.12 1.09 3.87; O -2.76 2.18 2.05; O -3.66 -0.71 1.83; O -2.86 -3.42 0.81; O 0.43 -3.96 2.18; Al -3.24 -2.44 2.16; O -1.99 -2.79 3.34; O -0.61 -4.78 -0.32", "rates": {"25 °C": {"log10_prefactor_per_s": 15.0, "log10_rate_once_there_per_s": 2.3, "log10_rate_at_1_bar_per_s": -38.3, "its_range_over_the_methods": [-43.8, -35.6], "free_energy_of_reaction_eV": 2.38}, "400 °C": {"log10_prefactor_per_s": 14.0, "log10_rate_once_there_per_s": 8.4, "log10_rate_at_1_bar_per_s": -14.8, "its_range_over_the_methods": [-17.2, -13.6], "free_energy_of_reaction_eV": 3.06}, "900 °C": {"log10_prefactor_per_s": 13.7, "log10_rate_once_there_per_s": 10.5, "log10_rate_at_1_bar_per_s": -6.6, "its_range_over_the_methods": [-8.0, -5.9], "free_energy_of_reaction_eV": 3.94}}}}, {"cell": 3, "atoms_M_and_X": [29, 64], "chosen_for": "low products", "outcome": "By DFT, the molecule splits at another bond first, so only these products are given, as DFT relaxed them from the potential's. M and X stay bonded in the products.", "over_the_free_gas_and_the_bare_film_eV": {"products": {"r²SCAN+rVV10": -0.24, "r²SCAN": 0.03, "rev-vdW-DF2": 0.27, "PBE0-D3(BJ)": -0.45}}, "r²SCAN+rVV10": {"zero-point_energies_to_add_eV": {"products": 0.14}, "bare_film": {"M's_neighbours_Å": "O 1.75, O 1.79, O 1.81, O 1.88", "X's_neighbours_Å": "Al 1.75, Al 1.76", "angles_at_X_from_M_degrees": [141], "distances_Å": {"M–X": 1.75}, "Bader_charges": {"M": 2.49, "X": -1.64}, "gap_at_Γ_eV": {"r²SCAN+rVV10": 4.31, "PBE0-D3(BJ)": 6.23}}, "products": {"distances_Å": {"M–X": 1.84, "M–Y": 1.87, "Y–H": 3.87, "X–H": 0.98}, "Bader_charges": {"M": 2.48, "X": -1.5, "Y": -1.72, "H": 0.64}, "Y's_neighbours_Å": "H 1.02, H 1.04, Al 1.87, Al 2.03", "other_bonds_changed": {"made": {"Al–N(Y)": 1, "Al–O": 2}, "parted": {"Al(M)–O": 1}}, "gap_at_Γ_eV": {"r²SCAN+rVV10": 4.39, "PBE0-D3(BJ)": 6.29}}, "atoms_about_M_in_the_products_Å": "Al(M) 0.00 0.00 0.00; O 0.43 0.79 -1.44; O 0.41 0.92 1.43; O(X) -1.75 -0.43 0.35; N(Y) 1.11 -1.49 0.26; H 2.02 -1.01 0.25; H(H) -2.28 0.37 0.15; H 0.99 -1.89 1.19; O 0.08 -1.47 -2.33; Al 0.27 -0.01 2.90; Al 0.33 -2.74 -1.14; O -0.91 -2.95 0.16; Al -2.50 -2.10 0.67; O 3.36 0.03 -0.36; O -2.31 2.60 -0.36; O -2.43 -0.80 -2.58; O 1.86 -3.72 -1.12; O -4.15 -1.42 1.21; Al 2.60 -3.80 0.55; Al -4.29 0.14 2.09; Al -4.22 2.53 -0.36; O -4.76 1.21 0.75", "rates": {"25 °C": {"free_energy_of_reaction_eV": 0.38}, "400 °C": {"free_energy_of_reaction_eV": 1.05}, "900 °C": {"free_energy_of_reaction_eV": 1.9}}}}, {"cell": 3, "atoms_M_and_X": [37, 101], "chosen_for": "a low top", "outcome": "The path has one saddle. The barrier counts from another minimum of the molecule's, which lies 0.19 eV under the path's start. The molecule rests on another atom than M, and the barrier includes its move from there, where it may split more easily. M and X stay bonded in the products.", "over_the_free_gas_and_the_bare_film_eV": {"before the top": {"r²SCAN+rVV10": -0.84, "r²SCAN": -0.53, "rev-vdW-DF2": -0.64, "PBE0-D3(BJ)": -0.92}, "top": {"r²SCAN+rVV10": 0.37, "r²SCAN": 0.67, "rev-vdW-DF2": 0.61, "PBE0-D3(BJ)": 0.3}, "products": {"r²SCAN+rVV10": 0.12, "r²SCAN": 0.43, "rev-vdW-DF2": 0.38, "PBE0-D3(BJ)": 0.03}}, "barrier_eV": {"r²SCAN+rVV10": 1.21, "r²SCAN": 1.21, "rev-vdW-DF2": 1.26, "PBE0-D3(BJ)": 1.22}, "r²SCAN+rVV10": {"zero-point_energies_to_add_eV": {"before the top": 0.17, "top": 0.02, "products": 0.12}, "top's_imaginary_wavenumber_with_the_rest_of_the_film_held_per_cm": 385, "bare_film": {"M's_neighbours_Å": "O 1.81, O 1.83, O 1.83, O 1.88, O 2.08", "X's_neighbours_Å": "Al 1.79, Al 1.81, Al 1.88", "angles_at_X_from_M_degrees": [94, 131], "distances_Å": {"M–X": 1.88}, "Bader_charges": {"M": 2.51, "X": -1.67}, "gap_at_Γ_eV": {"r²SCAN+rVV10": 4.31, "PBE0-D3(BJ)": 6.23}}, "before the top": {"distances_Å": {"M–X": 1.91, "M–Y": 3.15, "Y–H": 1.03, "X–H": 1.99}, "Bader_charges": {"M": 2.51, "X": -1.66, "Y": -1.46, "H": 0.45}, "Y's_neighbours_Å": "H 1.03, H 1.03, H 1.03, Al 1.98", "other_bonds_changed": {"made": {"Al–N(Y)": 1}}, "gap_at_Γ_eV": {"r²SCAN+rVV10": 4.27, "PBE0-D3(BJ)": 6.19}}, "top": {"distances_Å": {"M–X": 2.28, "M–Y": 2.0, "Y–H": 1.53, "X–H": 1.1}, "Bader_charges": {"M": 2.51, "X": -1.56, "Y": -1.59, "H": 0.59}, "other_bonds_changed": {"made": {"Al–O": 1}}, "gap_at_Γ_eV": {"r²SCAN+rVV10": 4.36, "PBE0-D3(BJ)": 6.24}}, "products": {"distances_Å": {"M–X": 2.36, "M–Y": 1.99, "Y–H": 2.49, "X–H": 0.98}, "Bader_charges": {"M": 2.51, "X": -1.52, "Y": -1.64, "H": 0.65}, "Y's_neighbours_Å": "H 1.02, H 1.03, Al 1.99, Al 2.02", "other_bonds_changed": {"made": {"Al–N(Y)": 1, "Al–O": 1}}, "gap_at_Γ_eV": {"r²SCAN+rVV10": 4.31, "PBE0-D3(BJ)": 6.2}}, "atoms_about_M_at_the_top_Å": "Al(M) 0.00 0.00 0.00; O -0.66 -0.03 -1.66; O -1.42 -0.65 0.97; O 0.95 -1.64 0.03; N(Y) -0.82 1.81 0.27; O 1.58 1.00 -0.72; H(H) 0.22 1.55 1.37; O(X) 1.04 0.95 1.79; H -1.65 1.88 0.84; H -0.49 2.74 -0.01; Al 2.54 0.99 0.74; Al -2.16 0.97 -1.57; O -3.31 0.85 -0.23; O 3.23 -0.53 1.27; O 0.13 -1.17 3.35; Al 1.09 0.27 3.49; O 0.80 3.80 -0.89; O 2.78 -0.06 3.82; O 0.39 1.51 4.54; O -0.72 3.58 3.21", "rates": {"25 °C": {"log10_prefactor_per_s": 15.2, "log10_rate_once_there_per_s": -5.2, "log10_rate_at_1_bar_per_s": -5.2, "its_range_over_the_methods": [-6.9, -5.2], "free_energy_of_reaction_eV": 0.71}, "400 °C": {"log10_prefactor_per_s": 14.1, "log10_rate_once_there_per_s": 5.0, "log10_rate_at_1_bar_per_s": 1.6, "its_range_over_the_methods": [-0.7, 2.1], "free_energy_of_reaction_eV": 1.35}, "900 °C": {"log10_prefactor_per_s": 13.7, "log10_rate_once_there_per_s": 8.6, "log10_rate_at_1_bar_per_s": 3.0, "its_range_over_the_methods": [1.7, 3.3], "free_energy_of_reaction_eV": 2.17}}}}], "run_times": ["r²SCAN+rVV10 relaxation of the film alone, in VASP, 3 runs (110 atoms): 119 to 205 s each on 16 vCPUs (AMD EPYC, Intel Xeon).", "a search for the reaction's paths with the learned potential PET-MAD and D3(BJ), 3 runs (114 atoms): 6,466 to 12,212 s each on 8 vCPUs (AMD EPYC).", "r²SCAN+rVV10 search for the saddle and its two sides, in VASP, with the learned potential PET-MAD choosing the steps, 6 runs (114 atoms): 896 to 5,505 s each on 16 vCPUs (AMD EPYC, Intel Xeon).", "r²SCAN+rVV10 relaxation of the products, in VASP, with the learned potential PET-MAD choosing the steps, 6 runs (114 atoms): 146 to 185 s each on 16 vCPUs (AMD EPYC, Intel Xeon).", "r²SCAN+rVV10 relaxation of the film once the gas is taken out, in VASP, with the learned potential PET-MAD choosing the steps, 6 runs (110 atoms): 134 to 698 s each on 16 vCPUs (AMD EPYC, Intel Xeon).", "single points in r²SCAN+rVV10, then rev-vdW-DF2, then r²SCAN, then PBE0-D3(BJ), in VASP, 18 runs (4 to 114 atoms): 165 to 1,577 s each on 16 vCPUs (AMD EPYC, Intel Xeon).", "r²SCAN+rVV10 vibrations of the reacting atoms, by finite differences, in VASP, 22 runs (110 to 114 atoms): 412 to 2,135 s each on 16 vCPUs (AMD EPYC, Intel Xeon).", "r²SCAN+rVV10 single points with no spin, opposed spins and as a triplet, in VASP, 11 runs (114 atoms): 358 to 1,445 s each on 16 vCPUs (AMD EPYC, Intel Xeon).", "r²SCAN+rVV10 relaxation and vibrations of the free gas, in VASP (4 atoms): 650 s on 16 vCPUs (Intel Xeon)."]}